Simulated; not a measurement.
{"formula": "CaSn2Sb", "space_group": "P4/mmm", "property": "orbital make-up of the electronic states", "method": {"name": "r²SCAN+rVV10, with Löwdin's projections of the states", "program": "our DFT code", "known_error": "In our tests on 61 crystals, our DFT code and VASP agreed within 0.05 eV on a centre and 1 point on a share nine times in ten, but another choice of orbitals often changes a share by 10 to 60% of itself, and typically moves a centre by 0.1 eV, or by 0.3 for an early metal's d and 0.7 for a metal's p."}, "notes": ["Our DFT code projects the states on free atoms' orbitals, made orthogonal by Löwdin's method, and our own script averages over energy, so counts and shares are approximate.", "A shell's centre is the mean energy of the middle 80% of its filled states, over all its element's atoms, and its marks are the means around their 10% and 90% points. Its count includes its share of the bonds, so a formally empty shell has one too.", "Energies are from the Fermi level, and states are counted down to −17 eV. A shell may have gaps between its marks, so its centre is a mean and needn't be a level. Weight in a distant band can pull a mark far out, and the centre too.", "Densities of states are of both spins, and are converged to about 5%, except beside narrow peaks and in dips. Those at the Fermi level are averaged over about 0.1 eV, so beside a steep edge they take in its tail.", "The rest of the states lies in shells that aren't named, such as most elements' outer s, or in no orbital, as between the atoms. Most metals' empty p shells aren't projected on, so their neighbours' counts and shares take in part of that weight.", "The empty d shell of Ca is projected on for the shares, and not for the counts.", "The d shell of Ca is wide enough to take in part of the neighbours' states, so its weight at the Fermi level can be too high.", "These states are calculated without spin–orbit coupling, which would split Sb 5p and Sn 5p."], "values": {"filled_shells": {"Sn 5s": {"electrons_per_atom": 1.7, "centre_eV": -6.83, "lower_mark_eV": -9.8, "upper_mark_eV": -1.9}, "Sn 5p": {"electrons_per_atom": 2.6, "centre_eV": -3.09, "lower_mark_eV": null, "upper_mark_eV": -0.5}, "Sb 5s": {"electrons_per_atom": 1.8, "centre_eV": -9.26, "lower_mark_eV": -10.8, "upper_mark_eV": -4.4}, "Sb 5p": {"electrons_per_atom": 3.7, "centre_eV": -2.82, "lower_mark_eV": -6.2, "upper_mark_eV": -0.9}}, "states_at_the_fermi_level_per_eV_per_atom": 0.49, "mean_states_per_eV_per_atom_in_ranges_from_the_fermi_level": {"−1.5 to 0 eV": 0.43, "−0.3 to 0 eV": 0.45, "0 to 0.3 eV": 0.48, "0 to 1.5 eV": 0.48}, "shares_at_the_fermi_level_percent": {"Sn 5p": 52, "Sb 5p": 18, "Ca 3d": 16, "Sn 5s": 7, "Sb 5s": 3, "the rest": 5}, "states_at_the_fermi_level_per_eV_per_atom_of_its_element": {"Ca 3d": 0.31, "Sn 5s": 0.067, "Sn 5p": 0.51, "Sb 5s": 0.056, "Sb 5p": 0.35}}, "structure": {"cell": {"a": 4.576, "c": 5.1}, "sites": [["Ca", "1a", 0, 0, 0], ["Sn", "2e", 0, 0.5, 0.5], ["Sb", "1c", 0.5, 0.5, 0]], "relaxed_in": "r²SCAN+rVV10", "starting_structure": "a calculated one from the Alexandria database"}, "ground_state": {"method": "r²SCAN+rVV10", "program": "our DFT code", "energy_above_hull_meV_per_atom": 123, "magnetic_order": "none"}, "notes_on_the_results": {"notes": ["Part of Sn 5p lies far down, among the s bands, which pull its lower mark down to −8.2 eV, so that isn't given as a value.", "Within 1.5 eV of the Fermi level the density of states, per eV and atom and averaged over about 0.1 eV, is highest (0.58) at the upper end of that range. Within 1.5 eV of the Fermi level it is lowest (0.37) at −1.35 eV."]}, "run_times": {"this_property": ["Our DFT code, r²SCAN+rVV10 single point with density of states, 2 runs (4 atoms, 448 k-points, 2,548-point k-mesh for the density of states): 28 s each on 4 vCPUs (AMD EPYC).", "Of these, the runs added for the analysis of the shells (methods run: r²SCAN+rVV10) used 1.9 vCPU-minutes.", "Of these, the runs added for the analysis of the Fermi level (methods run: r²SCAN+rVV10) used 1.9 vCPU-minutes.", "A calculation may also rest on runs that weren't added for it."]}}